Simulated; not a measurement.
{"series": "Protons in whole cells of amorphous In–Ga–Zn oxides with In:Ga = 3:1", "what_changes": "Zn's share of the cations, and the rate of cooling where the members' names differ in it", "about": "These values are gathered from the members' own records, and the series may have further members that aren't given here. A pair of members is compared in the methods that have both. The methods disagree on it if two put it in opposite orders, each by more than any stated margin, and it's otherwise too close to tell if one is within that margin. Signs are counted likewise. A percentage is null where the mean size is within the margin. Agreement between methods doesn't show that they're right.", "quantities": [{"quantity": "the mean over cells of the level (+1/−1) between a cell's lowest forms, with H⁻ alone at −1, from the conduction edge, in eV", "methods_and_checks": ["Plane-wave PAW DFT, in periodic amorphous cells of about 72 metal atoms that a learned potential quenched and r²SCAN relaxed. r²SCAN found the structures, and the hybrids are single points there. DD-PBE0 has 1/ε∞ of exact exchange, and HISS is a double range-separated hybrid. \"HSE06, relaxed\" is no single point, but has each structure converged again in HSE06. The hybrids ran only at each cell's weightiest sites and saddles, of which there are mostly 10 to 25. The film wasn't annealed about the proton. At −1, H may be H⁻ on metal, or a hydroxyl beside two electrons that metals trap, which in In–Ga–Zn oxides is usually the lower. The methods share their cells, so they can agree on a difference that is only the cells' scatter, and the margin is only about one standard error of a difference. A formation energy has the Fermi level at the same method's conduction edge, with the atoms at rest, counts O from ½O₂ and H from ½H₂, and has Kumagai and Oba's correction for a charge's images, as the mean over the cell's converged structures at that charge. The level is the Fermi level at which the lowest forms that were found at the two charges tie, wherever they lie in the cell. It's counted from that edge, so one in the gap is negative. We found no measured thermodynamic level or formation energy of this defect in an amorphous film, so those and their trends with composition are unchecked. r²SCAN and HSE06 make H a shallow donor in crystalline ZnO, In₂O₃ and β-Ga₂O₃, as H or muonium is observed to be, while DD-PBE0 and HISS put its (+1/−1) level 0.3 eV under β-Ga₂O₃'s conduction edge. In dense amorphous InGaZnO₄ each method makes the lowest H⁺ stabler than the lowest H⁻ up to the conduction edge, in all eight cells, and in HSE06 no neutral atom was stable at any of 58 sites, as measured carriers and muons imply. A hydroxyl beside two trapped electrons, which was searched after that check, is stabler than the cell's lowest H⁺ at the edge in one of them in DD-PBE0 and HISS, and in none in r²SCAN or HSE06. With no bar set, H⁻'s filled level there (at the 50 or so sites where it stood out from the valence band) was on average 27% shallower in HSE06 than a measured state that grows with H but may be OH's, and 3 to 6% deeper in HISS and DD-PBE0. Five of hydrogen's harmonic wavenumbers in crystalline ZnO and In₂O₃ were 5.3% from measured ones in r²SCAN (root mean square, with the stretches' anharmonicity taken out), which just misses our bar of 5%. HSE06's gap of amorphous InGaZnO₄ is 21% under measured ones, and DD-PBE0's and HISS's are 8 to 9% over."], "members": [{"member": "In:Ga:Zn = 3:1:0, cooled at 10 K/ps", "note": "8 cells have it, and the standard error is about 0.05.", "r²SCAN": 1.35, "HSE06": 1.2, "DD-PBE0": 0.87, "HISS": 0.8, "HSE06, relaxed": 1.15}, {"member": "In:Ga:Zn = 3:1:1, cooled at 10 K/ps", "note": "8 cells have it, and the standard error is about 0.04.", "r²SCAN": 1.3, "HSE06": 1.15, "DD-PBE0": 0.81, "HISS": 0.78, "HSE06, relaxed": 1.11}, {"member": "In:Ga:Zn = 3:1:2, cooled at 10 K/ps", "note": "7 cells have it, and the standard error is about 0.03.", "r²SCAN": 1.21, "HSE06": 1.05, "DD-PBE0": 0.7, "HISS": 0.66, "HSE06, relaxed": 1.01}], "agreement": {"margin": 0.07, "all methods": {"on_each_member's_sign": {"agree": 3, "disagree": 0}, "on_each_pair's_order": {"agree": 2, "disagree": 0, "too_close_to_tell": 1}}, "HSE06 against r²SCAN": {"on_each_member's_sign": {"agree": 3, "disagree": 0}, "on_each_pair's_order": {"agree": 2, "disagree": 0, "too_close_to_tell": 1}, "mean_difference": -0.153, "mean_absolute_difference_as_percent_of_the_mean_size": 11.9, "mean_absolute_difference_in_changes_between_members_as_percent_of_their_mean_size": 7.1}, "DD-PBE0 against r²SCAN": {"on_each_member's_sign": {"agree": 3, "disagree": 0}, "on_each_pair's_order": {"agree": 2, "disagree": 0, "too_close_to_tell": 1}, "mean_difference": -0.493, "mean_absolute_difference_as_percent_of_the_mean_size": 38.3, "mean_absolute_difference_in_changes_between_members_as_percent_of_their_mean_size": 21.4}, "HISS against r²SCAN": {"on_each_member's_sign": {"agree": 3, "disagree": 0}, "on_each_pair's_order": {"agree": 2, "disagree": 0, "too_close_to_tell": 1}, "mean_difference": -0.54, "mean_absolute_difference_as_percent_of_the_mean_size": 42.0, "mean_absolute_difference_in_changes_between_members_as_percent_of_their_mean_size": 21.4}, "HSE06, relaxed against r²SCAN": {"on_each_member's_sign": {"agree": 3, "disagree": 0}, "on_each_pair's_order": {"agree": 2, "disagree": 0, "too_close_to_tell": 1}, "mean_difference": -0.197, "mean_absolute_difference_as_percent_of_the_mean_size": 15.3, "mean_absolute_difference_in_changes_between_members_as_percent_of_their_mean_size": 7.1}}}, {"quantity": "the mean over cells of the level (+1/−1) between a cell's lowest forms, with the lower of H⁻ and a hydroxyl beside two trapped electrons, from the conduction edge, in eV", "methods_and_checks": ["Plane-wave PAW DFT, in periodic amorphous cells of about 72 metal atoms that a learned potential quenched and r²SCAN relaxed. r²SCAN found the structures, and the hybrids are single points there. DD-PBE0 has 1/ε∞ of exact exchange, and HISS is a double range-separated hybrid. \"HSE06, relaxed\" is no single point, but has each structure converged again in HSE06. The hybrids ran only at each cell's weightiest sites and saddles, of which there are mostly 10 to 25. The film wasn't annealed about the proton. At −1, H may be H⁻ on metal, or a hydroxyl beside two electrons that metals trap, which in In–Ga–Zn oxides is usually the lower. The methods share their cells, so they can agree on a difference that is only the cells' scatter, and the margin is only about one standard error of a difference. A formation energy has the Fermi level at the same method's conduction edge, with the atoms at rest, counts O from ½O₂ and H from ½H₂, and has Kumagai and Oba's correction for a charge's images, as the mean over the cell's converged structures at that charge. The level is the Fermi level at which the lowest forms that were found at the two charges tie, wherever they lie in the cell. It's counted from that edge, so one in the gap is negative. At −1, H was also searched throughout the cell as a hydroxyl beside two electrons that metals trap, mostly by drawing two metals together as the O between them made way. That search was at (¼, ¼, ¼), and passed over any form whose undoing left the glass itself lower. Each such form has its own correction for images. It had no hops, so how fast it arises is unknown. We found no measured thermodynamic level or formation energy of this defect in an amorphous film, so those and their trends with composition are unchecked. r²SCAN and HSE06 make H a shallow donor in crystalline ZnO, In₂O₃ and β-Ga₂O₃, as H or muonium is observed to be, while DD-PBE0 and HISS put its (+1/−1) level 0.3 eV under β-Ga₂O₃'s conduction edge. In dense amorphous InGaZnO₄ each method makes the lowest H⁺ stabler than the lowest H⁻ up to the conduction edge, in all eight cells, and in HSE06 no neutral atom was stable at any of 58 sites, as measured carriers and muons imply. A hydroxyl beside two trapped electrons, which was searched after that check, is stabler than the cell's lowest H⁺ at the edge in one of them in DD-PBE0 and HISS, and in none in r²SCAN or HSE06. With no bar set, H⁻'s filled level there (at the 50 or so sites where it stood out from the valence band) was on average 27% shallower in HSE06 than a measured state that grows with H but may be OH's, and 3 to 6% deeper in HISS and DD-PBE0. Five of hydrogen's harmonic wavenumbers in crystalline ZnO and In₂O₃ were 5.3% from measured ones in r²SCAN (root mean square, with the stretches' anharmonicity taken out), which just misses our bar of 5%. HSE06's gap of amorphous InGaZnO₄ is 21% under measured ones, and DD-PBE0's and HISS's are 8 to 9% over."], "members": [{"member": "In:Ga:Zn = 3:1:0, cooled at 10 K/ps", "note": "8 cells have it, and the standard error is about 0.05. In 6 of those cells it rests on a trap that is shallow in r²SCAN, and half or more of such forms ionised in a larger cell.", "r²SCAN": 1.01, "HSE06": 0.84, "DD-PBE0": 0.52, "HISS": 0.5, "HSE06, relaxed": 0.78}, {"member": "In:Ga:Zn = 3:1:1, cooled at 10 K/ps", "note": "8 cells have it, and the standard error is about 0.05. In 6 of those cells it rests on a trap that is shallow in r²SCAN, and half or more of such forms ionised in a larger cell.", "r²SCAN": 0.92, "HSE06": 0.74, "DD-PBE0": 0.42, "HISS": 0.46, "HSE06, relaxed": 0.69}, {"member": "In:Ga:Zn = 3:1:2, cooled at 10 K/ps", "note": "7 cells have it, and the standard error is about 0.05. In 4 of those cells it rests on a trap that is shallow in r²SCAN, and half or more of such forms ionised in a larger cell.", "r²SCAN": 1.01, "HSE06": 0.84, "DD-PBE0": 0.51, "HISS": 0.56, "HSE06, relaxed": 0.79}], "agreement": {"margin": 0.07, "all methods": {"on_each_member's_sign": {"agree": 3, "disagree": 0}, "on_each_pair's_order": {"agree": 1, "disagree": 0, "too_close_to_tell": 2}}, "HSE06 against r²SCAN": {"on_each_member's_sign": {"agree": 3, "disagree": 0}, "on_each_pair's_order": {"agree": 2, "disagree": 0, "too_close_to_tell": 1}, "mean_difference": -0.173, "mean_absolute_difference_as_percent_of_the_mean_size": 17.7, "mean_absolute_difference_in_changes_between_members_as_percent_of_their_mean_size": null}, "DD-PBE0 against r²SCAN": {"on_each_member's_sign": {"agree": 3, "disagree": 0}, "on_each_pair's_order": {"agree": 2, "disagree": 0, "too_close_to_tell": 1}, "mean_difference": -0.497, "mean_absolute_difference_as_percent_of_the_mean_size": 50.7, "mean_absolute_difference_in_changes_between_members_as_percent_of_their_mean_size": null}, "HISS against r²SCAN": {"on_each_member's_sign": {"agree": 3, "disagree": 0}, "on_each_pair's_order": {"agree": 1, "disagree": 0, "too_close_to_tell": 2}, "mean_difference": -0.473, "mean_absolute_difference_as_percent_of_the_mean_size": 48.3, "mean_absolute_difference_in_changes_between_members_as_percent_of_their_mean_size": null}, "HSE06, relaxed against r²SCAN": {"on_each_member's_sign": {"agree": 3, "disagree": 0}, "on_each_pair's_order": {"agree": 2, "disagree": 0, "too_close_to_tell": 1}, "mean_difference": -0.227, "mean_absolute_difference_as_percent_of_the_mean_size": 23.1, "mean_absolute_difference_in_changes_between_members_as_percent_of_their_mean_size": null}}}, {"quantity": "the mean over cells of a cell's lowest formation energy at charge +1, with the Fermi level at the conduction edge, in eV", "methods_and_checks": ["Plane-wave PAW DFT, in periodic amorphous cells of about 72 metal atoms that a learned potential quenched and r²SCAN relaxed. r²SCAN found the structures, and the hybrids are single points there. DD-PBE0 has 1/ε∞ of exact exchange, and HISS is a double range-separated hybrid. \"HSE06, relaxed\" is no single point, but has each structure converged again in HSE06. The hybrids ran only at each cell's weightiest sites and saddles, of which there are mostly 10 to 25. The film wasn't annealed about the proton. At −1, H may be H⁻ on metal, or a hydroxyl beside two electrons that metals trap, which in In–Ga–Zn oxides is usually the lower. The methods share their cells, so they can agree on a difference that is only the cells' scatter, and the margin is only about one standard error of a difference. A formation energy has the Fermi level at the same method's conduction edge, with the atoms at rest, counts O from ½O₂ and H from ½H₂, and has Kumagai and Oba's correction for a charge's images, as the mean over the cell's converged structures at that charge. The level is the Fermi level at which the lowest forms that were found at the two charges tie, wherever they lie in the cell. It's counted from that edge, so one in the gap is negative. We found no measured thermodynamic level or formation energy of this defect in an amorphous film, so those and their trends with composition are unchecked. r²SCAN and HSE06 make H a shallow donor in crystalline ZnO, In₂O₃ and β-Ga₂O₃, as H or muonium is observed to be, while DD-PBE0 and HISS put its (+1/−1) level 0.3 eV under β-Ga₂O₃'s conduction edge. In dense amorphous InGaZnO₄ each method makes the lowest H⁺ stabler than the lowest H⁻ up to the conduction edge, in all eight cells, and in HSE06 no neutral atom was stable at any of 58 sites, as measured carriers and muons imply. A hydroxyl beside two trapped electrons, which was searched after that check, is stabler than the cell's lowest H⁺ at the edge in one of them in DD-PBE0 and HISS, and in none in r²SCAN or HSE06. With no bar set, H⁻'s filled level there (at the 50 or so sites where it stood out from the valence band) was on average 27% shallower in HSE06 than a measured state that grows with H but may be OH's, and 3 to 6% deeper in HISS and DD-PBE0. Five of hydrogen's harmonic wavenumbers in crystalline ZnO and In₂O₃ were 5.3% from measured ones in r²SCAN (root mean square, with the stretches' anharmonicity taken out), which just misses our bar of 5%. HSE06's gap of amorphous InGaZnO₄ is 21% under measured ones, and DD-PBE0's and HISS's are 8 to 9% over."], "members": [{"member": "In:Ga:Zn = 3:1:0, cooled at 10 K/ps", "note": "8 cells have it, and the standard error is about 0.06.", "r²SCAN": -1.48, "HSE06": -1.36, "DD-PBE0": -1.04, "HISS": -1.07, "HSE06, relaxed": -1.32}, {"member": "In:Ga:Zn = 3:1:1, cooled at 10 K/ps", "note": "8 cells have it, and the standard error is about 0.05.", "r²SCAN": -1.48, "HSE06": -1.34, "DD-PBE0": -1.0, "HISS": -1.03, "HSE06, relaxed": -1.3}, {"member": "In:Ga:Zn = 3:1:2, cooled at 10 K/ps", "note": "7 cells have it, and the standard error is about 0.05.", "r²SCAN": -1.47, "HSE06": -1.3, "DD-PBE0": -0.96, "HISS": -0.99, "HSE06, relaxed": -1.25}], "agreement": {"margin": 0.08, "all methods": {"on_each_member's_sign": {"agree": 3, "disagree": 0}, "on_each_pair's_order": {"agree": 0, "disagree": 0, "too_close_to_tell": 3}}, "HSE06 against r²SCAN": {"on_each_member's_sign": {"agree": 3, "disagree": 0}, "on_each_pair's_order": {"agree": 0, "disagree": 0, "too_close_to_tell": 3}, "mean_difference": 0.143, "mean_absolute_difference_as_percent_of_the_mean_size": 9.7, "mean_absolute_difference_in_changes_between_members_as_percent_of_their_mean_size": null}, "DD-PBE0 against r²SCAN": {"on_each_member's_sign": {"agree": 3, "disagree": 0}, "on_each_pair's_order": {"agree": 0, "disagree": 0, "too_close_to_tell": 3}, "mean_difference": 0.477, "mean_absolute_difference_as_percent_of_the_mean_size": 32.3, "mean_absolute_difference_in_changes_between_members_as_percent_of_their_mean_size": null}, "HISS against r²SCAN": {"on_each_member's_sign": {"agree": 3, "disagree": 0}, "on_each_pair's_order": {"agree": 0, "disagree": 0, "too_close_to_tell": 3}, "mean_difference": 0.447, "mean_absolute_difference_as_percent_of_the_mean_size": 30.2, "mean_absolute_difference_in_changes_between_members_as_percent_of_their_mean_size": null}, "HSE06, relaxed against r²SCAN": {"on_each_member's_sign": {"agree": 3, "disagree": 0}, "on_each_pair's_order": {"agree": 0, "disagree": 0, "too_close_to_tell": 3}, "mean_difference": 0.187, "mean_absolute_difference_as_percent_of_the_mean_size": 12.6, "mean_absolute_difference_in_changes_between_members_as_percent_of_their_mean_size": null}}}, {"quantity": "the mean over cells of a cell's lowest formation energy at charge −1 as H⁻, with the Fermi level at the conduction edge, in eV", "methods_and_checks": ["Plane-wave PAW DFT, in periodic amorphous cells of about 72 metal atoms that a learned potential quenched and r²SCAN relaxed. r²SCAN found the structures, and the hybrids are single points there. DD-PBE0 has 1/ε∞ of exact exchange, and HISS is a double range-separated hybrid. \"HSE06, relaxed\" is no single point, but has each structure converged again in HSE06. The hybrids ran only at each cell's weightiest sites and saddles, of which there are mostly 10 to 25. The film wasn't annealed about the proton. At −1, H may be H⁻ on metal, or a hydroxyl beside two electrons that metals trap, which in In–Ga–Zn oxides is usually the lower. The methods share their cells, so they can agree on a difference that is only the cells' scatter, and the margin is only about one standard error of a difference. A formation energy has the Fermi level at the same method's conduction edge, with the atoms at rest, counts O from ½O₂ and H from ½H₂, and has Kumagai and Oba's correction for a charge's images, as the mean over the cell's converged structures at that charge. The level is the Fermi level at which the lowest forms that were found at the two charges tie, wherever they lie in the cell. It's counted from that edge, so one in the gap is negative. We found no measured thermodynamic level or formation energy of this defect in an amorphous film, so those and their trends with composition are unchecked. r²SCAN and HSE06 make H a shallow donor in crystalline ZnO, In₂O₃ and β-Ga₂O₃, as H or muonium is observed to be, while DD-PBE0 and HISS put its (+1/−1) level 0.3 eV under β-Ga₂O₃'s conduction edge. In dense amorphous InGaZnO₄ each method makes the lowest H⁺ stabler than the lowest H⁻ up to the conduction edge, in all eight cells, and in HSE06 no neutral atom was stable at any of 58 sites, as measured carriers and muons imply. A hydroxyl beside two trapped electrons, which was searched after that check, is stabler than the cell's lowest H⁺ at the edge in one of them in DD-PBE0 and HISS, and in none in r²SCAN or HSE06. With no bar set, H⁻'s filled level there (at the 50 or so sites where it stood out from the valence band) was on average 27% shallower in HSE06 than a measured state that grows with H but may be OH's, and 3 to 6% deeper in HISS and DD-PBE0. Five of hydrogen's harmonic wavenumbers in crystalline ZnO and In₂O₃ were 5.3% from measured ones in r²SCAN (root mean square, with the stretches' anharmonicity taken out), which just misses our bar of 5%. HSE06's gap of amorphous InGaZnO₄ is 21% under measured ones, and DD-PBE0's and HISS's are 8 to 9% over."], "members": [{"member": "In:Ga:Zn = 3:1:0, cooled at 10 K/ps", "note": "8 cells have it, and the standard error is about 0.06.", "r²SCAN": 1.22, "HSE06": 1.04, "DD-PBE0": 0.7, "HISS": 0.54, "HSE06, relaxed": 0.98}, {"member": "In:Ga:Zn = 3:1:1, cooled at 10 K/ps", "note": "8 cells have it, and the standard error is about 0.05.", "r²SCAN": 1.12, "HSE06": 0.97, "DD-PBE0": 0.62, "HISS": 0.53, "HSE06, relaxed": 0.93}, {"member": "In:Ga:Zn = 3:1:2, cooled at 10 K/ps", "note": "7 cells have it, and the standard error is about 0.07.", "r²SCAN": 0.94, "HSE06": 0.8, "DD-PBE0": 0.44, "HISS": 0.33, "HSE06, relaxed": 0.77}], "agreement": {"margin": 0.1, "all methods": {"on_each_member's_sign": {"agree": 3, "disagree": 0}, "on_each_pair's_order": {"agree": 2, "disagree": 0, "too_close_to_tell": 1}}, "HSE06 against r²SCAN": {"on_each_member's_sign": {"agree": 3, "disagree": 0}, "on_each_pair's_order": {"agree": 2, "disagree": 0, "too_close_to_tell": 1}, "mean_difference": -0.157, "mean_absolute_difference_as_percent_of_the_mean_size": 14.3, "mean_absolute_difference_in_changes_between_members_as_percent_of_their_mean_size": 14.3}, "DD-PBE0 against r²SCAN": {"on_each_member's_sign": {"agree": 3, "disagree": 0}, "on_each_pair's_order": {"agree": 2, "disagree": 0, "too_close_to_tell": 1}, "mean_difference": -0.507, "mean_absolute_difference_as_percent_of_the_mean_size": 46.3, "mean_absolute_difference_in_changes_between_members_as_percent_of_their_mean_size": 7.1}, "HISS against r²SCAN": {"on_each_member's_sign": {"agree": 3, "disagree": 0}, "on_each_pair's_order": {"agree": 2, "disagree": 0, "too_close_to_tell": 1}, "mean_difference": -0.627, "mean_absolute_difference_as_percent_of_the_mean_size": 57.3, "mean_absolute_difference_in_changes_between_members_as_percent_of_their_mean_size": 32.1}, "HSE06, relaxed against r²SCAN": {"on_each_member's_sign": {"agree": 3, "disagree": 0}, "on_each_pair's_order": {"agree": 2, "disagree": 0, "too_close_to_tell": 1}, "mean_difference": -0.2, "mean_absolute_difference_as_percent_of_the_mean_size": 18.3, "mean_absolute_difference_in_changes_between_members_as_percent_of_their_mean_size": 25.0}}}, {"quantity": "the mean over cells of the long-range barrier at charge +1, in eV", "methods_and_checks": ["Plane-wave PAW DFT, in periodic amorphous cells of about 72 metal atoms that a learned potential quenched and r²SCAN relaxed. r²SCAN found the structures, and the hybrids are single points there. DD-PBE0 has 1/ε∞ of exact exchange, and HISS is a double range-separated hybrid. \"HSE06, relaxed\" is no single point, but has each structure converged again in HSE06. The hybrids ran only at each cell's weightiest sites and saddles, of which there are mostly 10 to 25. The film wasn't annealed about the proton. At −1, H may be H⁻ on metal, or a hydroxyl beside two electrons that metals trap, which in In–Ga–Zn oxides is usually the lower. The methods share their cells, so they can agree on a difference that is only the cells' scatter, and the margin is only about one standard error of a difference. D is the diffusivity of one defect of charge +1 on a cell's network of hops, and the barrier is that of the lowest way across it. D at the edge is for the Fermi level at the conduction edge, if the proton freely becomes the cell's lowest hydride or, where that was searched, its lowest hydroxyl beside two trapped electrons, which are assumed not to move. It counts H's own three modes in each. A hydride can in fact hop, which may raise it by several decades where the (+1/−1) level is in the gap, while a lower form at −1 would lower it. For H⁺ in crystalline In₂O₃, HSE06's diffusivity at 450 °C was 6 times the measured one, within our bar of 30 times, but its activation energy was 44% (0.21 eV) too high, which misses our bar of 25%. In amorphous InGaZnO₄, HSE06's diffusivity (a geometric mean of eight cells) was off from four measured ones by a factor of 12 (from the logarithms' root mean square), within the bar of 30, being about 12 times too low at 100 °C and 19 times too high at 400. Its activation energy was 54% (0.44 eV) over the slope through those four, which misses the bar of 25%, and the other methods' were 46 to 68% over. The search was widened after the first comparison, in which HSE06 had a factor of 14 and 61%. The four are from one study, by way of a later paper's figure, of films rich in H whose ratio we took to be 1:1:1, and don't lie on one line: deuterium's slope up to 200 °C is 0.89 eV, and H's from 300 °C is 1.29. In crystalline ZnO, where we set no bar as measured slopes disagree, HSE06's diffusivity at 300 °C was about 85 times two measured ones, which traps may lower. Models of films' anneals and transistors' drift that were built on like calculations have missed their tests against measurements."], "members": [{"member": "In:Ga:Zn = 3:1:0, cooled at 10 K/ps", "note": "8 cells have it, and the standard error is about 0.06.", "r²SCAN": 1.31, "HSE06": 1.31, "DD-PBE0": 1.32, "HISS": 1.38, "HSE06, relaxed": 1.31}, {"member": "In:Ga:Zn = 3:1:1, cooled at 10 K/ps", "note": "8 cells have it, and the standard error is about 0.04.", "r²SCAN": 1.31, "HSE06": 1.32, "DD-PBE0": 1.33, "HISS": 1.36, "HSE06, relaxed": 1.32}, {"member": "In:Ga:Zn = 3:1:2, cooled at 10 K/ps", "note": "7 cells have it, and the standard error is about 0.06.", "r²SCAN": 1.24, "HSE06": 1.27, "DD-PBE0": 1.27, "HISS": 1.35, "HSE06, relaxed": 1.27}], "agreement": {"margin": 0.09, "all methods": {"on_each_member's_sign": {"agree": 3, "disagree": 0}, "on_each_pair's_order": {"agree": 0, "disagree": 0, "too_close_to_tell": 3}}, "HSE06 against r²SCAN": {"on_each_member's_sign": {"agree": 3, "disagree": 0}, "on_each_pair's_order": {"agree": 0, "disagree": 0, "too_close_to_tell": 3}, "mean_difference": 0.0133, "mean_absolute_difference_as_percent_of_the_mean_size": 1.0, "mean_absolute_difference_in_changes_between_members_as_percent_of_their_mean_size": null}, "DD-PBE0 against r²SCAN": {"on_each_member's_sign": {"agree": 3, "disagree": 0}, "on_each_pair's_order": {"agree": 0, "disagree": 0, "too_close_to_tell": 3}, "mean_difference": 0.02, "mean_absolute_difference_as_percent_of_the_mean_size": 1.6, "mean_absolute_difference_in_changes_between_members_as_percent_of_their_mean_size": null}, "HISS against r²SCAN": {"on_each_member's_sign": {"agree": 3, "disagree": 0}, "on_each_pair's_order": {"agree": 0, "disagree": 0, "too_close_to_tell": 3}, "mean_difference": 0.0767, "mean_absolute_difference_as_percent_of_the_mean_size": 6.0, "mean_absolute_difference_in_changes_between_members_as_percent_of_their_mean_size": null}, "HSE06, relaxed against r²SCAN": {"on_each_member's_sign": {"agree": 3, "disagree": 0}, "on_each_pair's_order": {"agree": 0, "disagree": 0, "too_close_to_tell": 3}, "mean_difference": 0.0133, "mean_absolute_difference_as_percent_of_the_mean_size": 1.0, "mean_absolute_difference_in_changes_between_members_as_percent_of_their_mean_size": null}}}, {"quantity": "the mean over cells of the formation energy at charge +1 at the top of the lowest way of hops across a cell, with the Fermi level at the conduction edge, in eV", "methods_and_checks": ["Plane-wave PAW DFT, in periodic amorphous cells of about 72 metal atoms that a learned potential quenched and r²SCAN relaxed. r²SCAN found the structures, and the hybrids are single points there. DD-PBE0 has 1/ε∞ of exact exchange, and HISS is a double range-separated hybrid. \"HSE06, relaxed\" is no single point, but has each structure converged again in HSE06. The hybrids ran only at each cell's weightiest sites and saddles, of which there are mostly 10 to 25. The film wasn't annealed about the proton. At −1, H may be H⁻ on metal, or a hydroxyl beside two electrons that metals trap, which in In–Ga–Zn oxides is usually the lower. The methods share their cells, so they can agree on a difference that is only the cells' scatter, and the margin is only about one standard error of a difference. A formation energy has the Fermi level at the same method's conduction edge, with the atoms at rest, counts O from ½O₂ and H from ½H₂, and has Kumagai and Oba's correction for a charge's images, as the mean over the cell's converged structures at that charge. The level is the Fermi level at which the lowest forms that were found at the two charges tie, wherever they lie in the cell. It's counted from that edge, so one in the gap is negative. For H⁺ in crystalline In₂O₃, HSE06's diffusivity at 450 °C was 6 times the measured one, within our bar of 30 times, but its activation energy was 44% (0.21 eV) too high, which misses our bar of 25%. In amorphous InGaZnO₄, HSE06's diffusivity (a geometric mean of eight cells) was off from four measured ones by a factor of 12 (from the logarithms' root mean square), within the bar of 30, being about 12 times too low at 100 °C and 19 times too high at 400. Its activation energy was 54% (0.44 eV) over the slope through those four, which misses the bar of 25%, and the other methods' were 46 to 68% over. The search was widened after the first comparison, in which HSE06 had a factor of 14 and 61%. The four are from one study, by way of a later paper's figure, of films rich in H whose ratio we took to be 1:1:1, and don't lie on one line: deuterium's slope up to 200 °C is 0.89 eV, and H's from 300 °C is 1.29. In crystalline ZnO, where we set no bar as measured slopes disagree, HSE06's diffusivity at 300 °C was about 85 times two measured ones, which traps may lower. Models of films' anneals and transistors' drift that were built on like calculations have missed their tests against measurements."], "members": [{"member": "In:Ga:Zn = 3:1:0, cooled at 10 K/ps", "note": "8 cells have it, and the standard error is about 0.03.", "r²SCAN": -0.18, "HSE06": -0.05, "DD-PBE0": 0.27, "HISS": 0.32, "HSE06, relaxed": -0.01}, {"member": "In:Ga:Zn = 3:1:1, cooled at 10 K/ps", "note": "8 cells have it, and the standard error is about 0.05.", "r²SCAN": -0.18, "HSE06": -0.01, "DD-PBE0": 0.32, "HISS": 0.33, "HSE06, relaxed": 0.03}, {"member": "In:Ga:Zn = 3:1:2, cooled at 10 K/ps", "note": "7 cells have it, and the standard error is about 0.05.", "r²SCAN": -0.23, "HSE06": -0.03, "DD-PBE0": 0.31, "HISS": 0.36, "HSE06, relaxed": 0.01}], "agreement": {"margin": 0.07, "all methods": {"on_each_member's_sign": {"agree": 0, "disagree": 3}, "on_each_pair's_order": {"agree": 0, "disagree": 0, "too_close_to_tell": 3}}, "HSE06 against r²SCAN": {"on_each_member's_sign": {"agree": 0, "disagree": 0, "too_close_to_tell": 3}, "on_each_pair's_order": {"agree": 0, "disagree": 0, "too_close_to_tell": 3}, "mean_difference": 0.167, "mean_absolute_difference_as_percent_of_the_mean_size": 84.7, "mean_absolute_difference_in_changes_between_members_as_percent_of_their_mean_size": null}, "DD-PBE0 against r²SCAN": {"on_each_member's_sign": {"agree": 0, "disagree": 3}, "on_each_pair's_order": {"agree": 0, "disagree": 0, "too_close_to_tell": 3}, "mean_difference": 0.497, "mean_absolute_difference_as_percent_of_the_mean_size": 252.5, "mean_absolute_difference_in_changes_between_members_as_percent_of_their_mean_size": null}, "HISS against r²SCAN": {"on_each_member's_sign": {"agree": 0, "disagree": 3}, "on_each_pair's_order": {"agree": 0, "disagree": 0, "too_close_to_tell": 3}, "mean_difference": 0.533, "mean_absolute_difference_as_percent_of_the_mean_size": 271.2, "mean_absolute_difference_in_changes_between_members_as_percent_of_their_mean_size": null}, "HSE06, relaxed against r²SCAN": {"on_each_member's_sign": {"agree": 0, "disagree": 0, "too_close_to_tell": 3}, "on_each_pair's_order": {"agree": 0, "disagree": 0, "too_close_to_tell": 3}, "mean_difference": 0.207, "mean_absolute_difference_as_percent_of_the_mean_size": 105.1, "mean_absolute_difference_in_changes_between_members_as_percent_of_their_mean_size": null}}}, {"quantity": "the mean over cells of log10 of D, in cm²/s, at 300 °C", "methods_and_checks": ["Plane-wave PAW DFT, in periodic amorphous cells of about 72 metal atoms that a learned potential quenched and r²SCAN relaxed. r²SCAN found the structures, and the hybrids are single points there. DD-PBE0 has 1/ε∞ of exact exchange, and HISS is a double range-separated hybrid. \"HSE06, relaxed\" is no single point, but has each structure converged again in HSE06. The hybrids ran only at each cell's weightiest sites and saddles, of which there are mostly 10 to 25. The film wasn't annealed about the proton. At −1, H may be H⁻ on metal, or a hydroxyl beside two electrons that metals trap, which in In–Ga–Zn oxides is usually the lower. The methods share their cells, so they can agree on a difference that is only the cells' scatter, and the margin is only about one standard error of a difference. D is the diffusivity of one defect of charge +1 on a cell's network of hops, and the barrier is that of the lowest way across it. D at the edge is for the Fermi level at the conduction edge, if the proton freely becomes the cell's lowest hydride or, where that was searched, its lowest hydroxyl beside two trapped electrons, which are assumed not to move. It counts H's own three modes in each. A hydride can in fact hop, which may raise it by several decades where the (+1/−1) level is in the gap, while a lower form at −1 would lower it. For H⁺ in crystalline In₂O₃, HSE06's diffusivity at 450 °C was 6 times the measured one, within our bar of 30 times, but its activation energy was 44% (0.21 eV) too high, which misses our bar of 25%. In amorphous InGaZnO₄, HSE06's diffusivity (a geometric mean of eight cells) was off from four measured ones by a factor of 12 (from the logarithms' root mean square), within the bar of 30, being about 12 times too low at 100 °C and 19 times too high at 400. Its activation energy was 54% (0.44 eV) over the slope through those four, which misses the bar of 25%, and the other methods' were 46 to 68% over. The search was widened after the first comparison, in which HSE06 had a factor of 14 and 61%. The four are from one study, by way of a later paper's figure, of films rich in H whose ratio we took to be 1:1:1, and don't lie on one line: deuterium's slope up to 200 °C is 0.89 eV, and H's from 300 °C is 1.29. In crystalline ZnO, where we set no bar as measured slopes disagree, HSE06's diffusivity at 300 °C was about 85 times two measured ones, which traps may lower. Models of films' anneals and transistors' drift that were built on like calculations have missed their tests against measurements."], "members": [{"member": "In:Ga:Zn = 3:1:0, cooled at 10 K/ps", "note": "8 cells have it, and the standard error is about 0.5.", "r²SCAN": -12.4, "HSE06": -12.2, "DD-PBE0": -12.3, "HISS": -12.8, "HSE06, relaxed": -12.2}, {"member": "In:Ga:Zn = 3:1:1, cooled at 10 K/ps", "note": "8 cells have it, and the standard error is about 0.3.", "r²SCAN": -12.3, "HSE06": -12.2, "DD-PBE0": -12.3, "HISS": -12.6, "HSE06, relaxed": -12.2}, {"member": "In:Ga:Zn = 3:1:2, cooled at 10 K/ps", "note": "7 cells have it, and the standard error is about 0.4.", "r²SCAN": -12.0, "HSE06": -12.0, "DD-PBE0": -12.0, "HISS": -12.3, "HSE06, relaxed": -11.9}], "agreement": {"margin": 0.77, "all methods": {"on_each_member's_sign": {"agree": 3, "disagree": 0}, "on_each_pair's_order": {"agree": 0, "disagree": 0, "too_close_to_tell": 3}}, "HSE06 against r²SCAN": {"on_each_member's_sign": {"agree": 3, "disagree": 0}, "on_each_pair's_order": {"agree": 0, "disagree": 0, "too_close_to_tell": 3}, "mean_difference": 0.1, "mean_absolute_difference_as_percent_of_the_mean_size": 0.8, "mean_absolute_difference_in_changes_between_members_as_percent_of_their_mean_size": null}, "DD-PBE0 against r²SCAN": {"on_each_member's_sign": {"agree": 3, "disagree": 0}, "on_each_pair's_order": {"agree": 0, "disagree": 0, "too_close_to_tell": 3}, "mean_difference": 0.0333, "mean_absolute_difference_as_percent_of_the_mean_size": 0.3, "mean_absolute_difference_in_changes_between_members_as_percent_of_their_mean_size": null}, "HISS against r²SCAN": {"on_each_member's_sign": {"agree": 3, "disagree": 0}, "on_each_pair's_order": {"agree": 0, "disagree": 0, "too_close_to_tell": 3}, "mean_difference": -0.333, "mean_absolute_difference_as_percent_of_the_mean_size": 2.7, "mean_absolute_difference_in_changes_between_members_as_percent_of_their_mean_size": null}, "HSE06, relaxed against r²SCAN": {"on_each_member's_sign": {"agree": 3, "disagree": 0}, "on_each_pair's_order": {"agree": 0, "disagree": 0, "too_close_to_tell": 3}, "mean_difference": 0.133, "mean_absolute_difference_as_percent_of_the_mean_size": 1.1, "mean_absolute_difference_in_changes_between_members_as_percent_of_their_mean_size": null}}}, {"quantity": "the mean over cells of log10 of D at the edge, in cm²/s, at 300 °C", "methods_and_checks": ["Plane-wave PAW DFT, in periodic amorphous cells of about 72 metal atoms that a learned potential quenched and r²SCAN relaxed. r²SCAN found the structures, and the hybrids are single points there. DD-PBE0 has 1/ε∞ of exact exchange, and HISS is a double range-separated hybrid. \"HSE06, relaxed\" is no single point, but has each structure converged again in HSE06. The hybrids ran only at each cell's weightiest sites and saddles, of which there are mostly 10 to 25. The film wasn't annealed about the proton. At −1, H may be H⁻ on metal, or a hydroxyl beside two electrons that metals trap, which in In–Ga–Zn oxides is usually the lower. The methods share their cells, so they can agree on a difference that is only the cells' scatter, and the margin is only about one standard error of a difference. D is the diffusivity of one defect of charge +1 on a cell's network of hops, and the barrier is that of the lowest way across it. D at the edge is for the Fermi level at the conduction edge, if the proton freely becomes the cell's lowest hydride or, where that was searched, its lowest hydroxyl beside two trapped electrons, which are assumed not to move. It counts H's own three modes in each. A hydride can in fact hop, which may raise it by several decades where the (+1/−1) level is in the gap, while a lower form at −1 would lower it. For H⁺ in crystalline In₂O₃, HSE06's diffusivity at 450 °C was 6 times the measured one, within our bar of 30 times, but its activation energy was 44% (0.21 eV) too high, which misses our bar of 25%. In amorphous InGaZnO₄, HSE06's diffusivity (a geometric mean of eight cells) was off from four measured ones by a factor of 12 (from the logarithms' root mean square), within the bar of 30, being about 12 times too low at 100 °C and 19 times too high at 400. Its activation energy was 54% (0.44 eV) over the slope through those four, which misses the bar of 25%, and the other methods' were 46 to 68% over. The search was widened after the first comparison, in which HSE06 had a factor of 14 and 61%. The four are from one study, by way of a later paper's figure, of films rich in H whose ratio we took to be 1:1:1, and don't lie on one line: deuterium's slope up to 200 °C is 0.89 eV, and H's from 300 °C is 1.29. In crystalline ZnO, where we set no bar as measured slopes disagree, HSE06's diffusivity at 300 °C was about 85 times two measured ones, which traps may lower. Models of films' anneals and transistors' drift that were built on like calculations have missed their tests against measurements."], "members": [{"member": "In:Ga:Zn = 3:1:0, cooled at 10 K/ps", "note": "8 cells have it, and the standard error is about 0.5.", "r²SCAN": -12.4, "HSE06": -12.2, "DD-PBE0": -12.3, "HISS": -12.8, "HSE06, relaxed": -12.2}, {"member": "In:Ga:Zn = 3:1:1, cooled at 10 K/ps", "note": "8 cells have it, and the standard error is about 0.3.", "r²SCAN": -12.3, "HSE06": -12.2, "DD-PBE0": -12.3, "HISS": -12.6, "HSE06, relaxed": -12.2}, {"member": "In:Ga:Zn = 3:1:2, cooled at 10 K/ps", "note": "7 cells have it, and the standard error is about 0.4.", "r²SCAN": -12.0, "HSE06": -12.0, "DD-PBE0": -12.0, "HISS": -12.3, "HSE06, relaxed": -11.9}], "agreement": {"margin": 0.77, "all methods": {"on_each_member's_sign": {"agree": 3, "disagree": 0}, "on_each_pair's_order": {"agree": 0, "disagree": 0, "too_close_to_tell": 3}}, "HSE06 against r²SCAN": {"on_each_member's_sign": {"agree": 3, "disagree": 0}, "on_each_pair's_order": {"agree": 0, "disagree": 0, "too_close_to_tell": 3}, "mean_difference": 0.1, "mean_absolute_difference_as_percent_of_the_mean_size": 0.8, "mean_absolute_difference_in_changes_between_members_as_percent_of_their_mean_size": null}, "DD-PBE0 against r²SCAN": {"on_each_member's_sign": {"agree": 3, "disagree": 0}, "on_each_pair's_order": {"agree": 0, "disagree": 0, "too_close_to_tell": 3}, "mean_difference": 0.0333, "mean_absolute_difference_as_percent_of_the_mean_size": 0.3, "mean_absolute_difference_in_changes_between_members_as_percent_of_their_mean_size": null}, "HISS against r²SCAN": {"on_each_member's_sign": {"agree": 3, "disagree": 0}, "on_each_pair's_order": {"agree": 0, "disagree": 0, "too_close_to_tell": 3}, "mean_difference": -0.333, "mean_absolute_difference_as_percent_of_the_mean_size": 2.7, "mean_absolute_difference_in_changes_between_members_as_percent_of_their_mean_size": null}, "HSE06, relaxed against r²SCAN": {"on_each_member's_sign": {"agree": 3, "disagree": 0}, "on_each_pair's_order": {"agree": 0, "disagree": 0, "too_close_to_tell": 3}, "mean_difference": 0.133, "mean_absolute_difference_as_percent_of_the_mean_size": 1.1, "mean_absolute_difference_in_changes_between_members_as_percent_of_their_mean_size": null}}}]}